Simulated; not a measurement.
{"formula": "ScZrMn17", "space_group": "P1", "property": "relaxed structure and formation energy", "method": {"name": "r²SCAN", "program": "dft", "known_error": "On magnetic metals in our tests, it missed measured formation enthalpies by 0.08 eV per atom and volumes by 2% on average. Its competing phases and elements may have used any of our builds. Put on one zero, their energies agreed within 0.13 meV per atom in nine of ten, but about one magnetic run in fifty ended in another state."}, "notes": ["A learned potential took the relaxation's first steps, and DFT finished it. No distortion of lower symmetry was looked for, except any that an order of spins or orbitals brings, so the crystal may be unstable against one.", "The hull is built from a list of measured and predicted phases of these elements, in the same method. Most of those were relaxed by a learned potential and then loosely by DFT, which in a few left the potential's cell as it was.", "In our tests the cohesive energies of 22 transition metals missed by 0.4 eV per atom on average, and a compound carries its elements' errors in proportion.", "A label such as Mn1 counts that element's sites, in the structure's order.", "Our list of phases has no other structure of this formula, so none was compared.", "A non-collinear magnetic order, of which none was calculated, may be lower.", "r²SCAN can give a metal moments that are too large, or that the real one lacks, and can choose the wrong order.", "r²SCAN's large moments on Mn made several metals' volumes over 5% too large in our tests."], "caution": "Some of these results are doubtful; see the notes after them.", "structure": {"cell": {"a": 6.649, "b": 6.72, "c": 6.742, "alpha": 81.78, "beta": 82.29, "gamma": 83.02}, "sites": [["Sc", "1a", 0, 0, 0], ["Zr", "1a", 0.3297, 0.3428, 0.3216], ["Mn", "1a", 0.0171, 0.509, 0.0087], ["Mn", "1a", 0.0266, 0.0203, 0.4773], ["Mn", "1a", 0.1591, 0.664, 0.6525], ["Mn", "1a", 0.3139, 0.3197, 0.7891], ["Mn", "1a", 0.3258, 0.793, 0.3122], ["Mn", "1a", 0.3564, 0.6741, 0.9579], ["Mn", "1a", 0.3599, 0.9622, 0.6564], ["Mn", "1a", 0.5107, 0.025, 0.0035], ["Mn", "1a", 0.5754, 0.5553, 0.5586], ["Mn", "1a", 0.6479, 0.9646, 0.3582], ["Mn", "1a", 0.6538, 0.3725, 0.9629], ["Mn", "1a", 0.6683, 0.1578, 0.6614], ["Mn", "1a", 0.6765, 0.6648, 0.1442], ["Mn", "1a", 0.7629, 0.7698, 0.7465], ["Mn", "1a", 0.8158, 0.3069, 0.3115], ["Mn", "1a", 0.9475, 0.6556, 0.3717], ["Mn", "1a", 0.9585, 0.3507, 0.6696]], "relaxed_in": "r²SCAN", "before_relaxation": {"source": "a calculated one from the Alexandria database", "space_group": "R3m", "cell": {"a": 8.093, "c": 12.198}, "sites": [["Sc", "3a", 0, 0, 0], ["Zr", "3a", 0, 0, 0.31], ["Mn", "3a", 0, 0, 0.5644], ["Mn", "3a", 0, 0, 0.7468], ["Mn", "9b", 0.1663, 0.8337, 0.1453], ["Mn", "9b", 0.1665, 0.8335, 0.8321], ["Mn", "9b", 0.1666, 0.8334, 0.4901], ["Mn", "18c", 0.0363, 0.3682, 0.3225]]}}, "values": {"formation_energy_eV_per_atom": 0.017, "energy_above_hull_meV_per_atom": 69, "cohesive_energy_eV_per_atom": 3.38, "band_gap_eV": 0.0, "states_at_fermi_level_per_eV_per_atom": 0.59, "unenhanced_sommerfeld_coefficient_mJ_per_K2_per_mol_of_atoms": 1.38, "density_g_per_cm3": 6.05, "volume_Å3_per_atom": 15.47, "magnetic_order": "antiferromagnetic", "kind_of_order_is_decided_in_this_method": true, "net_moment_μB_per_formula_unit": 0.0, "dimensions_of_bonding": 3, "is_polar": true, "nearest_neighbours_Å": {"Mn–Mn": 2.46, "Zr–Mn": 3.01, "Sc–Mn": 3.02}, "neighbours": {"Sc": "19 Mn at 3.02 to 3.49 Å", "Zr": "17 Mn at 3.01 to 3.46 Å", "Mn1, Mn2 and Mn8": "9 Mn at 2.46 to 2.87 Å, 1 Zr at 3.11 to 3.26 Å and 2 Sc at 3.23 to 3.49 Å", "Mn3, Mn12 and Mn13": "10 Mn at 2.46 to 2.80 Å, 1 Zr at 3.32 to 3.43 Å and 1 Sc at 3.26 to 3.46 Å [icosahedron]", "Mn4 and Mn5": "9 Mn at 2.50 to 2.84 Å, 1 Zr at 3.01 to 3.12 Å and 1 Sc at 3.23 to 3.27 Å", "Mn6, Mn7, Mn10, Mn11 and Mn17": "10 Mn at 2.46 to 3.05 Å, 1 Sc at 3.02 to 3.19 Å and 1 Zr at 3.02 to 3.17 Å", "Mn9": "13 Mn at 2.57 to 3.05 Å and 1 Zr at 3.03 Å", "Mn14": "13 Mn at 2.57 to 3.04 Å and 1 Sc at 3.14 Å", "Mn15": "9 Mn at 2.46 to 2.78 Å, 1 Sc at 3.18 Å and 2 Zr at 3.20 and 3.46 Å", "Mn16": "10 Mn at 2.51 to 2.82 Å, 1 Zr at 3.11 Å and 1 Sc at 3.17 Å"}, "lowest_mixture_of_other_formulas": [{"formula": "Mn", "share_of_atoms": 0.588}, {"formula": "Sc6Mn23", "space_group": "Fm-3m", "share_of_atoms": 0.254, "formation_energy_eV_per_atom": -0.098, "structure_is_by_analogy": true}, {"formula": "ZrMn2", "space_group": "P6_3/mmc", "share_of_atoms": 0.158, "formation_energy_eV_per_atom": -0.171, "structure_is_from": "the Materials Project"}], "energy_above_that_mixture_meV_per_atom": 69}, "notes_on_the_results": {"notes": ["The states at the Fermi level are averaged over about 0.1 eV. Its bands overlap so little that this average may be what gives it most of them, so they and the Sommerfeld coefficient are only rough.", "The crystal's relaxation began in space group R3m with 19 atoms in the primitive cell, and didn't keep that symmetry.", "The formation energy is relative to hcp Sc (ferromagnetic in r²SCAN, unlike the real metal; the moments lower that metal by about 40 meV per Sc atom), ω-Zr (lower in r²SCAN than its usual form) and antiferromagnetic δ-Mn (lower in r²SCAN than its usual form).", "Any gap is under 0.05 eV, as the valence and conduction bands touch or nearly do."]}, "run_times": {"relaxation_and_ground_state": ["The learned potential PET-OMat, first guess at the structure, which DFT may not use (19 atoms): 11 s on 4 vCPUs (AMD EPYC).", "r²SCAN single point, 4 runs (19 atoms, spin-polarised): from 43 s (128 k-points, light settings) to 4.4 min (50 k-points) on 16 vCPUs, summing to 10 min.", "r²SCAN relaxation, 9 runs (spin-polarised): from 20 s (19 atoms, 175 k-points, 2 steps) to 5.2 min (19 atoms, 175 k-points, 9 steps) on 16 vCPUs, summing to 23 min.", "r²SCAN single point, 92 runs (spin-polarised): from 9 s (19 atoms, 112 k-points, light settings) to 3.3 min (38 atoms, 160 k-points) on 16 vCPUs, summing to 54 min.", "r²SCAN single point with band energies, 2 runs (38 atoms, 160 k-points, bands at 113 k-points, spin-polarised): 8.4 to 11 min each on 16 vCPUs (Intel Xeon).", "Together these used 28 vCPU-hours."]}}